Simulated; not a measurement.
{"formula": "NaH6TeO6F", "space_group": "R3", "property": "effective masses", "method": {"name": "r²SCAN+rVV10 without spin–orbit coupling or phonons, as the bare bands' conductivity masses, averaged over each edge's carriers at 300 K", "program": "The DFT code and BoltzTraP2 26.3.1", "known_error": "We have no test on bands as narrow as its holes', whose masses depend strongly on the functional, and whose real carriers often hop as small polarons, while in our tests the electrons' masses of 12 semiconductors were 8% off HSE06's."}, "notes": ["A carrier's mass is the harmonic mean over directions.", "The distance to the next band is the least at one k-point, among the states within 0.1 eV of the edge.", "Coordinates of k are in the reciprocal axes of the conventional cell.", "The remaining notes are on the crystal's structure and ground state.", "The gap in r²SCAN+rVV10 is typically 20 to 30% too narrow, by our tests."], "structure": {"cell": {"a": 5.929, "c": 13.414}, "sites": [["Na", "3a", 0, 0, 0], ["H", "9b", 0.016, 0.5404, 0.8991], ["H", "9b", 0.1091, 0.4097, 0.463], ["Te", "3a", 0, 0, 0.3715], ["O", "9b", 0.0208, 0.7391, 0.2938], ["O", "9b", 0.0978, 0.3748, 0.1196], ["F", "3a", 0, 0, 0.8214]], "relaxed_in": "r²SCAN+rVV10", "starting_structure": "a calculated one from the Materials Project"}, "values": {"electron_mass_mₑ": 0.71, "electron_mass_within_layers_mₑ": 0.71, "electron_density_of_states_mass_mₑ": 0.69, "effective_density_of_conduction_states_at_300_K_per_cm3": 1.4e+19, "conduction_bottom_at": "Γ", "distance_to_the_next_conduction_band_eV": 4.05, "hole_mass_mₑ": 12, "hole_masses_by_direction_mₑ": {"in the ab plane": 24, "along c": 5.8}, "hole_density_of_states_mass_mₑ": 26, "effective_density_of_valence_states_at_300_K_per_cm3": 3.2e+21, "valence_top_at": "near k = (0.57, −0.42, 0.96)", "distance_to_the_next_valence_band_eV": 0.02}, "ground_state": {"method": "r²SCAN+rVV10", "program": "dft", "energy_above_hull_meV_per_atom": 0, "magnetic_order": "none"}, "run_times": {"this_property": ["r²SCAN+rVV10 single point with band energies, 5 runs (15 atoms, 4×4×4 k-mesh): from 9 s (bands at 74 k-points) to 15 s (bands at 320 k-points) on 16 vCPUs (AMD EPYC), summing to 57 s.", "r²SCAN+rVV10 single point with band energies (15 atoms, 4×4×4 k-mesh, bands at 1 k-point): 8 s on 4 vCPUs (AMD EPYC).", "BoltzTraP2, band interpolation and Boltzmann transport (15 atoms, 5 bands, 469 irreducible k-points): 8 s on 4 vCPUs (AMD EPYC).", "Together these used 16 vCPU-minutes."]}}